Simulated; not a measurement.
{"formula": "CuMnV4O12", "space_group": "C2", "property": "orbital make-up of the electronic states", "method": {"name": "r²SCAN+U (U = 1.7 eV on Mn and 1 eV on V), with Löwdin's projections of the states", "program": "our DFT code", "known_error": "In our tests on eleven compounds of Cr to Ni, VASP's U, which acts on other orbitals than our DFT code's, gave the d states 1 to 9 points more of the valence edge, in one made the lowest empty state another band's, and moved the d states' centre up by up to 0.4 eV and the anion's p down by up to 0.6 in the five where those were compared, while another choice of orbitals often changes a share by 10 to 60% of itself."}, "notes": ["Our DFT code projects the states on free atoms' orbitals, made orthogonal by Löwdin's method, and our own script averages over energy, so counts and shares are approximate.", "A shell's centre is the mean energy of the middle 80% of its filled states, over all its element's atoms, and its marks are the means around their 10% and 90% points. Its count includes its share of the bonds, so a formally empty shell has one too.", "What a shell has below the lowest energy that is counted, as in the 2s bands of N, O and F, is left out, so its count can be short.", "Energies are from the valence-band top, and states are counted down to −12 eV. A shell may have gaps between its marks, so its centre is a mean and needn't be a level. Weight in a distant band can pull a mark far out, and the centre too.", "The U lowers the filled states of the shell that it acts on and raises the empty ones, so these figures depend on its size.", "The shares of the highest filled and the lowest empty state are means over any states that are degenerate with them. Those within 0.3 eV can differ, since a flatter band nearby can outweigh that state.", "The rest of the states lies in shells that aren't named, such as most elements' outer s, or in no orbital, as between the atoms. Most metals' empty p shells aren't projected on, so their neighbours' counts and shares take in part of that weight.", "The remaining notes are on the crystal's structure and ground state.", "r²SCAN binds monovalent Cu in oxides too weakly against divalent Cu and the metal, by about 0.1 eV for each Cu atom in our test against measurement. So it makes Cu₂O unstable against CuO and Cu, though the real one is stable.", "r²SCAN+U can choose the wrong magnetic order, or give one to a crystal that really has none."], "caution": "The crystal's structure or ground state is in some doubt; see the notes after the results.", "values": {"filled_shells": {"Cu 3d": {"electrons_per_atom": 9.1, "centre_eV": -2.8, "lower_mark_eV": -5.3, "upper_mark_eV": -1.3}, "Mn 3d": {"electrons_per_atom": 5.1, "centre_eV": -2.72, "lower_mark_eV": -5.3, "upper_mark_eV": -0.4}, "V 3d": {"electrons_per_atom": 2.9, "centre_eV": -4.77, "lower_mark_eV": -5.9, "upper_mark_eV": -2.5}, "O 2p": {"electrons_per_atom": 4.8, "centre_eV": -3.91, "lower_mark_eV": -5.7, "upper_mark_eV": -1.9}}, "shares_within_0.3_eV_of_the_valence_band_top_percent": {"Mn 3d": 47, "O 2p": 27, "V 3d": 18, "Cu 3d": 2, "the rest": 6}, "shares_within_0.3_eV_of_the_conduction_band_bottom_percent": {"Cu 3d": 56, "O 2p": 20, "V 3d": 16, "Mn 3d": 2, "the rest": 5}, "shares_of_the_highest_filled_state_percent": {"Mn 3d": 47, "O 2p": 30, "V 3d": 17, "Cu 3d": 1, "the rest": 5}, "shares_of_the_lowest_empty_state_percent": {"Cu 3d": 60, "V 3d": 20, "O 2p": 13, "the rest": 7}, "other_spins_edge_below_the_valence_band_top_eV": 1.36, "other_spins_edge_above_the_conduction_band_bottom_eV": 1.4, "top_and_bottom_have_opposite_spins": false}, "structure": {"cell": {"a": 9.857, "b": 8.876, "c": 5.859, "beta": 109.14}, "sites": [["Cu", "2a", 0, 0.0024, 0], ["Mn", "2b", 0, 0.1705, 0.5], ["V", "4c", 0.1993, 0.4996, 0.4862], ["V", "4c", 0.2018, 0.6797, 0.9875], ["O", "4c", 0.1159, 0.1645, 0.9075], ["O", "4c", 0.1223, 0.0047, 0.4105], ["O", "4c", 0.1385, 0.581, 0.1923], ["O", "4c", 0.1376, 0.5987, 0.698], ["O", "4c", 0.1474, 0.3224, 0.4704], ["O", "4c", 0.1449, 0.8562, 0.9776]], "relaxed_in": "r²SCAN+U (U = 1.7 eV on Mn and 1 eV on V)", "starting_structure": "a calculated one from the Alexandria database"}, "ground_state": {"method": "r²SCAN+U", "program": "our DFT code", "energy_above_hull_meV_per_atom": 14, "magnetic_order": "ferrimagnetic"}, "notes_on_the_results": {"notes": ["The remaining notes are on the crystal's structure and ground state.", "The electrons with a U may settle in several states, and this is the lowest that a search found in this cell.", "The crystal has moments on Cu, which has no U, and in our tests on such compounds so narrow a gap in r²SCAN+U was typically a seventh of HSE06's."]}, "run_times": {"this_property": ["Our DFT code, r²SCAN+U single point with density of states (18 atoms, 150 k-points, 810-point k-mesh for the density of states, spin-polarised): 2.5 min on 16 vCPUs (AMD EPYC)."]}}